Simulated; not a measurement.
{"formula": "ScMgZn2", "space_group": "Cmcm", "property": "electric field gradients and quadrupole couplings", "method": {"name": "r²SCAN", "program": "dft", "known_error": "In our tests on 74 crystals, 83 quadrupole couplings of various elements lay typically 10% from the measured ones, and within 25% four times in five, though small ones can be far off."}, "notes": ["The gradients are for atoms at rest. Vzz is the tensor's principal value of largest size. A coupling is the size of eQVzz/h, for the isotope's tabulated quadrupole moment Q (Stone, IAEA, INDC(NDS)-0833, 2021)."], "caution": "Some of these results are doubtful; see the notes after them.", "values": {"sites": {"Sc": {"Vzz_1e21_V_per_m2": -1.77, "asymmetry": 0.55, "Vzz_axis": "along b", "isotope": "45Sc", "quadrupole_coupling_size_MHz": 9.43, "highest_NQR_line_MHz": 1.96}, "Mg": {"Vzz_1e21_V_per_m2": 1.07, "asymmetry": 0.28, "isotope": "25Mg", "quadrupole_coupling_size_MHz": 5.16, "highest_NQR_line_MHz": 1.53}, "Zn": {"Vzz_1e21_V_per_m2": -3.47, "asymmetry": 0.56, "isotope": "67Zn", "quadrupole_coupling_size_MHz": 10.2, "highest_NQR_line_MHz": 2.91}}}, "structure": {"cell": {"a": 6.559, "b": 9.542, "c": 4.536}, "sites": [["Sc", "4c", 0, 0.1301, 0.25], ["Mg", "4c", 0, 0.6503, 0.25], ["Zn", "8g", 0.2731, 0.8966, 0.25]], "relaxed_in": "r²SCAN", "starting_structure": "a calculated one from the Open Quantum Materials Database"}, "ground_state": {"method": "r²SCAN", "program": "dft", "energy_above_hull_meV_per_atom": 50, "magnetic_order": "none"}, "notes_on_the_results": {"notes": ["At Mg and Zn, a coarser mesh of k-points may change the gradient by up to a quarter, or by 0.04 × 10²¹ V/m² where it is small.", "The remaining notes are on the crystal's structure and ground state.", "The crystal lies 50 meV per atom above another structure of this formula, one from the Materials Project in space group Fm-3m."]}, "run_times": {"this_property": ["r²SCAN single point with electric field gradients, 2 runs (8 atoms): 16 s (1,408 k-points) and 32 s (2,808 k-points) on 16 vCPUs (Intel Xeon)."]}}